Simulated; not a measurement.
{"formula": "CoNi7Cu4", "space_group": "P-3m1", "property": "relaxed structure and formation energy", "method": {"name": "r²SCAN", "program": "dft", "known_error": "On magnetic metals in our tests, it missed measured formation enthalpies by 0.08 eV per atom and volumes by 2% on average. Its competing phases and elements may have used any of our builds. Put on one zero, their energies agreed within 0.13 meV per atom in nine of ten, but about one magnetic run in fifty ended in another state."}, "notes": ["A learned potential took the relaxation's first steps, and DFT finished it. No distortion of lower symmetry was looked for, except any that an order of spins or orbitals brings, so the crystal may be unstable against one.", "The hull is built from a list of measured and predicted phases of these elements, in the same method. Most of those were relaxed by a learned potential and then loosely by DFT, which in a few left the potential's cell as it was.", "In our tests the cohesive energies of 22 transition metals missed by 0.4 eV per atom on average, and a compound carries its elements' errors in proportion.", "The states at the Fermi level are averaged over about 0.1 eV.", "A label such as Ni1 counts that element's sites, in the structure's order.", "The formation energy is relative to ferromagnetic fcc Co (lower in r²SCAN than its usual form), ferromagnetic fcc Ni and fcc Cu.", "Our list of phases has no other structure of this formula, so none was compared.", "r²SCAN puts the magnetic metals Cr, Fe and Co too low in energy beside many of their compounds, so one that has been made can seem unstable, most of all where that element is among its competing phases. In our tests, the formation energies of CoSb, Co₂P, Zr₂Co, HfCo₂, FeGe, FeSi and Cr₃Si lay about 0.1 to 0.2 eV per atom above measured ones, but those of Pt's alloys with Cr or Fe (CrPt₃, FePt, FePt₃ and Fe₃Pt) lay about as far below.", "r²SCAN can give a metal moments that are too large, or that the real one lacks, and can choose the wrong order."], "caution": "Some of these results are doubtful; see the notes after them.", "values": {"formation_energy_eV_per_atom": 0.034, "energy_above_hull_meV_per_atom": 39, "cohesive_energy_eV_per_atom": 4.37, "band_gap_eV": 0.0, "states_at_fermi_level_per_eV_per_atom": 0.97, "unenhanced_sommerfeld_coefficient_mJ_per_K2_per_mol_of_atoms": 2.3, "density_g_per_cm3": 9.28, "volume_Å3_per_atom": 10.8, "magnetic_order": "ferromagnetic", "kind_of_order_is_decided_in_this_method": false, "net_moment_μB_per_formula_unit": 6.14, "dimensions_of_bonding": 3, "is_polar": false, "nearest_neighbours_Å": {"Ni–Ni": 2.44, "Co–Ni": 2.46, "Cu–Cu": 2.47}, "neighbours": {"Co": "6 Ni at 2.46 Å and 6 Co at 2.47 Å [cuboctahedron]", "Ni1": "6 Ni at 2.47 Å and 6 Cu at 2.49 Å [cuboctahedron]", "Ni2 and Ni4": "9 Ni at 2.44 to 2.47 Å and 3 Cu at 2.51 Å [cuboctahedron]", "Ni3": "3 Co at 2.46 Å, 6 Ni at 2.47 Å and 3 Cu at 2.52 Å [cuboctahedron]", "Cu1 and Cu2": "6 Cu at 2.47 Å and 6 Ni at 2.49 to 2.52 Å [cuboctahedron]"}, "lowest_mixture_of_other_formulas": [{"formula": "CoNi8", "space_group": "I4/mmm", "share_of_atoms": 0.643, "formation_energy_eV_per_atom": -0.007, "structure_is_from": "Alexandria"}, {"formula": "Cu", "share_of_atoms": 0.333}, {"formula": "CoNi", "space_group": "Pmma", "share_of_atoms": 0.024, "formation_energy_eV_per_atom": -0.024, "structure_is_from": "our own calculations"}], "energy_above_that_mixture_meV_per_atom": 39}, "structure": {"cell": {"a": 2.474, "c": 24.446}, "sites": [["Co", "1a", 0, 0, 0], ["Ni", "1b", 0, 0, 0.5], ["Ni", "2c", 0, 0, 0.2509], ["Ni", "2d", "1/3", "2/3", 0.0818], ["Ni", "2d", "1/3", "2/3", 0.332], ["Cu", "2d", "1/3", "2/3", 0.5836], ["Cu", "2d", "1/3", "2/3", 0.8333]], "relaxed_in": "r²SCAN", "before_relaxation": {"source": "a calculated one from the Alexandria database", "space_group": "P-3m1", "cell": {"a": 2.503, "c": 24.684}, "sites": [["Co", "1a", 0, 0, 0], ["Ni", "1b", 0, 0, 0.5], ["Ni", "2c", 0, 0, 0.2504], ["Ni", "2d", "1/3", "2/3", 0.0813], ["Ni", "2d", "1/3", "2/3", 0.3321], ["Cu", "2d", "1/3", "2/3", 0.5838], ["Cu", "2d", "1/3", "2/3", 0.8336]]}}, "notes_on_the_results": {"notes": ["The magnetic order is undecided, since the lowest states are too close to rank with confidence."]}, "run_times": {"relaxation_and_ground_state": ["The learned potential PET-OMat, first guess at the structure, which DFT may not use (12 atoms): 9 s on 4 vCPUs (Intel Xeon).", "r²SCAN single point, 13 runs (12 atoms): from 27 s (392 k-points, light settings) to 92 s (392 k-points, spin-polarised, light settings) on 4 vCPUs (Intel Xeon), summing to 11 min.", "r²SCAN single point, 12 runs (spin-polarised): from 16 s (12 atoms, 800 k-points) to 4.8 min (24 atoms, 196 k-points, light settings) on 16 vCPUs, summing to 18 min.", "r²SCAN relaxation, 2 runs (spin-polarised, 5 steps): 12 s (12 atoms, 441 k-points) and 3.2 min (24 atoms, 154 k-points) on 16 vCPUs.", "r²SCAN single point, 5 runs (24 atoms, 196 k-points, spin-polarised, light settings): 37 s to 16 min each on 16 vCPUs, summing to 33 min.", "r²SCAN single point (48 atoms, 96 k-points, spin-polarised, light settings): 86 min on 32 vCPUs (Intel Xeon).", "r²SCAN single point, with its SCF unconverged (48 atoms, 96 k-points, spin-polarised, light settings): 5.9 min on 16 vCPUs (AMD EPYC).", "r²SCAN single point with band energies (12 atoms, 800 k-points, bands at 185 k-points, spin-polarised): 41 s on 16 vCPUs (Intel Xeon).", "Together these used 63 vCPU-hours."]}}